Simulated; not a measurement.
{"formula": "Mg14ZnCoO16", "space_group": "P4/mmm", "property": "band gap", "method": {"name": "HSE06, without phonons or spin–orbit coupling", "program": "dft", "known_error": "In our tests on 44 magnetic insulators of 3d metals, HSE06 missed the measured gap, mostly an edge of absorption, by 0.7 eV on average, and was usually too wide."}, "notes": ["Excitations within a partly filled d shell can absorb light far below this gap.", "The remaining notes are on the crystal's structure and ground state.", "r²SCAN+U can choose the wrong magnetic order, or give one to a crystal that really has none."], "values": {"band_gap_eV": 4.67, "gap_type": null, "least_direct_gap_eV": null, "sizes_of_the_largest_moments_within_atomic_spheres_μB": {"Co": 2.61}}, "structure": {"cell": {"a": 8.426, "c": 4.213}, "sites": [["Mg", "2e", 0, 0.5, 0.5], ["Mg", "4k", 0.25, 0.25, 0.5], ["Mg", "4l", 0.25, 0, 0], ["Mg", "4n", 0.25, 0.5, 0], ["Zn", "1b", 0, 0, 0.5], ["Co", "1d", 0.5, 0.5, 0.5], ["O", "1a", 0, 0, 0], ["O", "1c", 0.5, 0.5, 0], ["O", "2f", 0, 0.5, 0], ["O", "4j", 0.25, 0.25, 0], ["O", "4m", 0.2528, 0, 0.5], ["O", "4o", 0.2472, 0.5, 0.5]], "relaxed_in": "r²SCAN+U (U = 2.3 eV on Co)", "starting_structure": "a calculated one from the Materials Project"}, "ground_state": {"method": "r²SCAN+U", "program": "dft", "energy_above_hull_meV_per_atom": 6, "band_gap_eV": 3.54, "magnetic_order": "antiferromagnetic"}, "notes_on_the_results": {"notes": ["Whether the gap is direct is left open, since the calculated cell, of 64 atoms, is nearly 32 copies of a smaller one, whose bands it folds together."]}, "run_times": {"this_property": ["HSE06 single point with band energies (64 atoms, 12 k-points, bands at 9 k-points, spin-polarised): 2.4 min on 32 vCPUs (AMD EPYC)."]}}